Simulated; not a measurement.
{"material": "amorphous Si₅₃Ba₃₁B₁₆ oxynitride with 38% N", "nominal_atomic_percent": {"B": 6.8, "Ba": 13.18, "N": 21.85, "O": 35.65, "Si": 22.53}, "how_its_cells_were_made": "The learned potential PET-MAD-S 1.6 cooled 6 melts of about 99 atoms (starting temperature 4100 to 4400 K) at 110 to 120 K/ps, with its pressure corrected to DFT's, to 45% of their starting temperature, and then to 300 K in a few ps. VASP, in r²SCAN+rVV10 without spin, then relaxed each glass's atoms and volume at 0 K. Springs kept the hot anions from pairing. So fast a quench leaves more disorder than a real glass has, and the composition may really crystallise or unmix.", "caution": "Some of these results are doubtful; see the notes after them.", "cell": "Number 4 of 6. One cell's values scatter about the glass's.", "atoms_in_the_cell": {"B": 7, "Ba": 13, "N": 23, "O": 37, "Si": 24}, "structure": {"method": "A learned potential's quench, last relaxed in r²SCAN+rVV10 by our DFT code.", "cubic_cell_side_angstrom": 11.631, "positions_angstrom": {"B": [[11.54, 4.48, 3.41], [6.07, 6.72, 2.02], [9.18, 7.57, 5.2], [9.5, 1.48, 2.0], [10.95, 6.42, 6.51], [2.67, 3.05, 6.29], [0.75, 4.38, 10.34]], "Ba": [[1.61, 6.96, 4.31], [9.79, 10.8, 6.91], [6.82, 9.83, 0.53], [6.25, 9.2, 5.32], [4.3, 3.23, 3.05], [3.94, 5.75, 11.53], [5.72, 2.58, 6.88], [2.58, 10.3, 6.12], [8.41, 4.06, 4.0], [2.76, 5.65, 7.95], [10.14, 7.56, 1.31], [9.73, 3.19, 8.29], [1.42, 1.85, 0.5]], "N": [[1.43, 6.6, 0.27], [2.03, 3.81, 10.16], [7.32, 6.62, 8.46], [6.74, 9.54, 8.08], [0.17, 5.45, 2.56], [8.39, 1.84, 2.62], [6.06, 5.3, 2.15], [10.01, 6.38, 7.66], [11.19, 3.64, 4.37], [9.53, 5.9, 10.35], [10.4, 10.83, 3.83], [9.25, 8.81, 4.54], [9.0, 4.91, 1.31], [4.12, 10.4, 9.09], [7.49, 11.13, 4.03], [4.87, 0.37, 11.52], [5.94, 0.89, 2.0], [11.62, 4.36, 11.61], [10.69, 1.05, 1.6], [10.8, 1.61, 6.31], [3.16, 2.98, 7.6], [6.95, 5.3, 11.01], [5.79, 0.61, 8.98]], "O": [[7.09, 2.9, 9.33], [2.62, 8.1, 10.03], [3.16, 3.86, 5.33], [2.38, 4.34, 1.47], [0.16, 5.04, 9.21], [11.63, 7.62, 9.71], [3.25, 1.12, 2.21], [8.05, 4.59, 6.7], [5.12, 7.91, 9.6], [6.46, 2.13, 4.42], [7.6, 8.0, 10.39], [3.88, 8.64, 4.28], [7.27, 7.14, 1.38], [8.05, 7.12, 5.88], [0.26, 9.2, 5.57], [0.59, 1.15, 3.85], [8.5, 0.82, 8.54], [4.69, 10.24, 2.25], [7.44, 0.92, 11.13], [10.32, 6.75, 5.27], [2.57, 8.69, 2.01], [11.61, 8.39, 3.08], [5.03, 7.65, 2.11], [3.47, 8.25, 7.53], [0.62, 6.18, 6.57], [1.55, 2.13, 5.99], [3.05, 1.29, 9.76], [5.13, 11.15, 6.56], [8.74, 9.67, 1.97], [0.79, 2.13, 8.59], [9.43, 3.12, 10.74], [2.87, 10.82, 0.56], [4.93, 4.4, 9.49], [5.85, 2.98, 0.02], [0.81, 11.38, 7.48], [0.81, 9.21, 0.05], [0.91, 10.83, 2.19]], "Si": [[0.56, 1.28, 7.22], [7.43, 5.4, 1.06], [7.91, 6.37, 10.08], [3.77, 8.73, 9.03], [5.56, 10.77, 8.06], [1.21, 7.83, 10.85], [6.15, 1.4, 0.42], [4.18, 0.04, 1.47], [1.04, 5.2, 1.11], [4.03, 8.82, 2.71], [4.32, 0.27, 9.93], [9.85, 4.42, 11.53], [8.31, 6.09, 7.18], [1.75, 9.88, 1.21], [7.06, 1.02, 3.34], [10.75, 6.31, 9.23], [7.32, 1.24, 9.51], [10.98, 9.25, 4.26], [0.06, 2.19, 4.99], [6.19, 3.9, 10.3], [11.39, 0.16, 2.84], [6.65, 8.15, 8.98], [8.8, 10.25, 3.47], [2.35, 2.61, 9.02]]}}, "density": {"method": "The volume that VASP's r²SCAN+rVV10 gave after the learned potential's quench.", "known_error": "It was 4% from the measured density (root mean square) in 45 oxide glasses and dense films.", "g_per_cm3": 3.64}, "thermal_conductivity": {"method": "Calculated by the harmonic theory of Allen and Feldman, in r²SCAN+rVV10 without spin, by our plane-wave PAW DFT code. That relaxed the cell's atoms again at its volume, to 0.003 eV/Å, and found its force constants by perturbation theory, at 500 eV and Γ. They were interpolated to 4×4×4 wavevectors, with the long-ranged forces of the Born charges. A mode's diffusivity sums its couplings to the others by the heat flux, and we gave that sum's delta function a Gaussian's standard deviation of 1.3 meV, which is four spacings of the lower half of the modes. The modes have Bose–Einstein statistics, and the structure is frozen at every temperature. Anharmonicity, the long free paths of sound waves, any electrons' heat and a film's interfaces are left out.", "known_error": "It usually reads low, and it failed its check on films. For about 55 bulk oxide glasses at room temperature, it gave a median 0.8 of the measured value, and 0.65 to 1.1 for eight in ten. About a quarter of those were measured as diffusivities, which we multiplied by our own heat capacities. For 19 oxide and nitride films the median was 0.8 too, but that range was 0.5 to 1.6, and it predicted the changes between one laboratory's films no better than assuming none. In–Zn and In–Ga–Zn oxides read 0.45 to 0.75, and no oxide of Hf or Zr could be checked. Other temperatures are nearly unchecked, and the cold values can be much lower still, as Si₃N₄'s was at 100 K.", "at_300_k_w_per_m_k": 0.525, "along_x_y_and_z_at_300_k_w_per_m_k": [0.586, 0.533, 0.457], "by_temperature_w_per_m_k": {"100 K": 0.267, "150 K": 0.364, "200 K": 0.434, "250 K": 0.486, "300 K": 0.525, "400 K": 0.579, "500 K": 0.613, "600 K": 0.634}}, "dielectric_response": {"method": "Perturbation theory in r²SCAN+rVV10 by our DFT code, on a shifted 2×2×2 mesh, with the ions' part from the harmonic modes at Γ. One soft mode can dominate that part in a cell.", "known_error": "These weren't themselves checked against measurements. In 356 oxide cells both constants were a median 2% above those of a method in VASP, whose static constant erred by about 25% against measured oxides. That one was 1.6 to 1.8 times too high for five of nine films with much La or Zr, and only 0.4 to 0.6 of the four highest measured constants, those of Nb₂O₅, SrTa₂O₆, LaLuO₃ and a bismuth borate.", "electronic_dielectric_constant": 3.04, "static_dielectric_constant": 8.63, "mean_born_charges_e": {"B": 1.84, "Ba": 2.64, "N": -2.2, "O": -1.89, "Si": 3.07}}, "notes_on_the_results": {"caution": ["In this cell, as last relaxed in r²SCAN+rVV10 by our DFT code, boron has only two neighbours within 2 Å at 2 of 7 sites. The learned potential's fast quench often leaves such atoms, which a real glass needn't have. In r²SCAN+rVV10, cells with them typically have a harmonic mode at 1,800 to 2,100 cm⁻¹, which cells without them lack."]}, "run_times": ["r²SCAN+rVV10 relaxation, perturbation theory with a field and Allen–Feldman sums in our DFT code (104 atoms): 458 s on 16 vCPUs (AMD EPYC)."]}